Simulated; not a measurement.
{"formula": "CaY2ZrO6", "space_group": "R3", "property": "spin–orbit splittings at the band edges", "method": {"name": "r²SCAN with spin–orbit coupling", "program": "dft", "known_error": "In our tests on 11 semiconductors with no atom heavier than tellurium, r²SCAN's split-off energies were typically 5% under the measured ones (in Carrier and Wei, arXiv:cond-mat/0403409), while its gaps are usually too narrow, and its spin splittings have had only one test against measurement (Sakano et al., arXiv:1205.3005)."}, "notes": ["The bands, and so the gap, were made self-consistent with spin–orbit coupling, with no atom moved.", "Coordinates of k are in the reciprocal axes of the conventional cell.", "The remaining notes are on the crystal's structure and ground state.", "The gap in r²SCAN is typically 20 to 30% too narrow, by our tests."], "structure": {"cell": {"a": 5.707, "c": 14.949}, "sites": [["Ca", "3a", 0, 0, 0], ["Y", "3a", 0, 0, 0.2188], ["Y", "3a", 0, 0, 0.7207], ["Zr", "3a", 0, 0, 0.5086], ["O", "9b", 0.01, 0.3697, 0.7807], ["O", "9b", 0.0586, 0.6748, 0.2741]], "relaxed_in": "r²SCAN", "starting_structure": "a calculated one from the Alexandria database"}, "values": {"r²SCAN_gap_without_the_coupling_eV": 5.18, "r²SCAN_gap_with_the_coupling_eV": 5.18, "valence_top_at": "near k = (0.46, −0.04, 0.5)", "conduction_bottom_at": "Γ", "valence_spin_splitting_meV": 6, "valence_spin_splitting_coefficient_α_eV_Å": "under 0.05", "conduction_spin_splitting_meV": 0, "conduction_spin_splitting_coefficient_α_eV_Å": "under 0.05"}, "ground_state": {"method": "r²SCAN", "program": "dft", "energy_above_hull_meV_per_atom": 43, "magnetic_order": "none"}, "notes_on_the_results": {"notes": ["Without the coupling, neither edge is a threefold level that lies clear of the other bands, so no split-off energy is given.", "Spins at the valence edge: the band's two branches lie 6.4 meV apart. The edge lies 0.092 Å⁻¹ from the zone-boundary point k = (0.5, 0, 0.5), where time reversal makes them meet, and under 1 meV higher than the band there. Near that point they have no splitting that is linear in k, or one with a coefficient under 0.05 eV Å. The fit gives about 0.039, which is too small to be resolved here.", "Spins at the conduction edge: the band's two branches lie within 1 meV of each other. Near Γ they have no splitting that is linear in k, or one with a coefficient under 0.05 eV Å. The fit gives about 0.012, which is too small to be resolved here."]}, "run_times": {"this_property": ["r²SCAN+SOC single point with band energies (10 atoms, 4×4×4 k-mesh, with a search for the band edges over many further k-points): 12 s on 16 vCPUs (AMD EPYC)."]}}